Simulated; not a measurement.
{"formula": "WS2", "space_group": "R3m", "property": "one free layer's structure and bands, and the energy to peel it off the crystal", "method": {"name": "r²SCAN+rVV10, with HSE06 for the gap that is marked so", "program": "dft", "known_error": "In our tests its exfoliation energies lay within the wide scatter of measurements for three crystals and 35% under the one measurement for a fourth, the gaps of 11 monolayers were on average a fifth narrower than tunnelling spectra give on a substrate (which itself narrows them), and the ionisation energies of three dichalcogenides were within 0.15 eV of the usual values on a substrate, so that with the narrow gaps their affinities came out 0.4 to 0.6 eV too large, while wide-gap BN's ionisation energy was 1.5 eV too small. Those tests were all without HSE06."}, "notes": ["The layer's other figures leave out spin–orbit coupling.", "The shortest contact between the crystal's layers is S–S.", "The layer was relaxed with about 14 Å of vacuum between its images, keeping its symmetry, and wasn't tested for distortions or unstable vibrations. Its cell is converged to about 0.3% by its stress, with any steps made between relaxations in fixed cells.", "The space group and the ground state are the bulk crystal's, as are the sizes of the errors in the later notes, though their warnings about the method hold for the layer too.", "The remaining notes are on the crystal's structure and ground state.", "The gap in r²SCAN+rVV10 is typically 20 to 30% too narrow, by our tests.", "With spin–orbit coupling a gap in r²SCAN+rVV10 is usually too narrow, so it needn't be nearer the real one than the gap without."], "caution": "Some of these results are doubtful; see the notes after them.", "values": {"exfoliation_energy_meV_per_Å2": 22.1, "exfoliation_energy_meV_per_atom": 64, "layer_band_gap_eV": 1.96, "layer_gap_is_direct": true, "layer_valence_top_at": "K", "layer_conduction_bottom_at": "K", "layer_band_gap_hse06_eV": 2.32, "layer_band_gap_with_spin_orbit_eV": 1.7, "layer_ionisation_energy_eV": 5.96, "layer_electron_affinity_eV": 4.0, "layer_magnetic_order": "none", "layer_thickness_between_outermost_nuclei_Å": 3.12, "layer_strain_when_freed_percent": 0.0, "layer_spacing_in_the_crystal_Å": 6.24, "shortest_contact_between_layers_Å": 3.61}, "structure": {"free_layer": {"layer_group_in_its_standard_setting": "p-6m2", "cell": {"a": 3.172, "b": 3.172, "gamma": 120.0}, "columns": ["element", "x", "y", "height_Å"], "atoms": [["W", 0.6667, 0.3333, 0.0], ["S", 0.0, 0.0, -1.562], ["S", 0.0, 0.0, 1.562]], "relaxed_in": "r²SCAN+rVV10"}, "bulk_crystal": {"cell": {"a": 3.172, "c": 18.713}, "sites": [["W", "3a", 0, 0, 0], ["S", "3a", 0, 0, 0.2499], ["S", "3a", 0, 0, 0.4168]], "relaxed_in": "r²SCAN+rVV10", "starting_structure": "a measured one from the Crystallography Open Database"}}, "ground_state": {"method": "r²SCAN+rVV10", "program": "dft", "energy_above_hull_meV_per_atom": 0, "magnetic_order": "none"}, "notes_on_the_results": {"notes": ["Where the edges lie is less sure than the gap, since other valleys may come close.", "In HSE06, by the DFT code, at the same positions and without spin–orbit coupling, the layer's gap is 2.32 eV, direct or nearly so. The crystal's gap in HSE06 is 1.60 eV.", "In the DFT code's r²SCAN+rVV10, the layer's gap is 1.70 eV with spin–orbit coupling and 1.96 eV without."]}, "run_times": {"this_property": ["r²SCAN+rVV10 single point, 5 runs (3 atoms): from 4 s (72 k-points, cell with vacuum) to 13 s (49 k-points, cell with vacuum) on 4 vCPUs, summing to 37 s.", "r²SCAN+rVV10 relaxation in a fixed cell, 2 runs (3 atoms, 49 k-points, cell with vacuum): 12 s (4 steps) and 15 s (2 steps) on 4 vCPUs (Intel Xeon).", "r²SCAN+rVV10 single point with band energies, 4 runs (3 atoms, 49 k-points, cell with vacuum): from 7 s (bands at 21 k-points) to 10 s (bands at 67 k-points) on 4 vCPUs, summing to 35 s.", "HSE06 single point with band energies, 2 runs (3 atoms): 12 s (98 k-points, bands at 3 k-points, cell with vacuum) and 22 s (432 k-points, bands at 2 k-points) on 16 vCPUs (Intel Xeon).", "r²SCAN+rVV10+SOC single point with band energies (3 atoms, 72 k-points, bands at 11 k-points, cell with vacuum): 21 s on 4 vCPUs (AMD EPYC).", "r²SCAN+rVV10+SOC single point with band energies (3 atoms, 72 k-points, with a search for the band edges, cell with vacuum): 13 s on 16 vCPUs (Intel Xeon).", "Together these used 21 vCPU-minutes."]}}